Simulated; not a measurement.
{"formula": "AcURu2", "space_group": "R-3m", "property": "magnetic ground state among collinear orders", "method": {"name": "r²SCAN", "program": "dft", "known_error": "On compounds of Ce, Yb and the actinides in our tests, it told rightly whether a magnet has a net moment or is an antiferromagnet in 29 of 41, and gave moments to 30 of 43 that have no magnetic order."}, "notes": ["The moments are spins alone, and a site's is that within a sphere whose radius is about 0.4 of its atom's shortest bond.", "The values with spin–orbit coupling rest on a further run, with no atom moved and the spins started along c. All the others leave it out. A small change in an actinide's spin doesn't show that the coupling matters little.", "The polarisation is averaged over about 0.1 eV.", "A partly filled 5f shell has several states in r²SCAN, and a calculation can end in one that is up to 0.1 eV per atom above the lowest, with another gap and another ranking of the magnetic orders. In our tests, r²SCAN's volumes for metals with moments on uranium ran from 4% too small to 7% too large.", "The moments on uranium are the spins alone, without the orbital moment, which opposes the spin and is usually as large or larger. The real moments on uranium, and their order, may be quite different, and in many such metals they vanish.", "DFT can miss strong correlation in the 5f bands of uranium, so the real states at the Fermi level may be quite different.", "r²SCAN can give a metal moments that are too large, or that the real one lacks, and can choose the wrong order."], "caution": "Some of these results are doubtful; see the notes after them.", "structure": {"cell": {"a": 4.377, "c": 17.699}, "sites": [["Ac", "3a", 0, 0, 0], ["U", "3b", 0, 0, 0.5], ["Ru", "6c", 0, 0, 0.2]], "relaxed_in": "r²SCAN", "starting_structure": "a calculated one from the Alexandria database"}, "values": {"magnetic_order": "ferromagnetic", "kind_of_order_is_decided_in_this_method": true, "net_moment_μB_per_formula_unit": 0.67, "magnetisation_T": 0.079, "site_moments_μB": {"U": 0.69, "Ru": -0.17}, "spin_polarisation_at_fermi_level_percent": 12, "with_spin_orbit": {"sizes_of_spin_moments_μB": {"U": 0.52, "Ru": 0.12}, "net_spin_moment_μB_per_formula_unit": 0.54}, "without_it_on_the_same_k_points": {"sizes_of_spin_moments_μB": {"U": 0.69, "Ru": 0.17}, "net_spin_moment_μB_per_formula_unit": 0.66}, "list_of_orders": [{"order": "parallel spins", "energy_meV_per_magnetic_atom": 0}, {"order": "spins opposed in none of the U–U pairs at 4.38 Å and all at 6.42 Å", "energy_meV_per_magnetic_atom": 4.8}, {"order": "spins opposed in 1/3 of the U–U pairs at 4.38 Å and 1/6 at 6.42 Å (0.4 μB on U)", "energy_meV_per_magnetic_atom": 19.5}, {"order": "no moments", "energy_meV_per_magnetic_atom": 23}]}, "ground_state": {"method": "r²SCAN", "program": "dft", "energy_above_hull_meV_per_atom": 0}, "notes_on_the_results": {"notes": ["By their coarse meshes of k-points, the list's energies can be several meV off.", "This is the lowest state found from six collinear starts. The list's distances and energies, per U, are from rougher runs with fewer k-points, on the structure relaxed from parallel spins. With the full k-points, and relaxed only where that promised a gain, the best other state lies 6.2 meV per U higher.", "Spin–orbit coupling takes the ground state's density of states at the Fermi level from 0.64 to 0.88 per eV per atom. So large a change may come from a sharp peak, and is then unreliable."]}}